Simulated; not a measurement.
{"formula": "Ba2Au3ZnIn4", "space_group": "P-4m2", "property": "plasma frequency and Fermi velocity", "method": {"name": "r²SCAN", "program": "The DFT code and BoltzTraP2 26.3.1", "known_error": "In our tests on 28 metals, its plasma frequencies missed the measured ones by 13% in the median and were mostly too high, most of all in the magnets Fe and FeSn, at 1.7 and 2.6 times the measured."}, "notes": ["BoltzTraP2 interpolated the bands from 1260 irreducible k-points. The sums over the Fermi surface are at 300 K, without spin–orbit coupling. The plasma frequency is Drude's, unscreened. All electrons are taken to have one mean free path λ, which isn't calculated. Correlations that make electrons heavier are left out."], "structure": {"cell": {"a": 4.796, "c": 11.375}, "sites": [["Ba", "2g", 0, 0.5, 0.2445], ["Au", "1a", 0, 0, 0], ["Au", "2g", 0, 0.5, 0.6318], ["Zn", "1b", 0.5, 0.5, 0], ["In", "1c", 0.5, 0.5, 0.5], ["In", "1d", 0, 0, 0.5], ["In", "2g", 0, 0.5, 0.876]], "relaxed_in": "r²SCAN", "starting_structure": "a calculated one from the Alexandria database"}, "values": {"plasma_frequency_eV": 4.59, "rms_fermi_velocity_1e5_m_per_s": 6.38, "resistivity_times_mean_free_path_1e-16_ohm_m2": 15.9, "lowest_plasma_frequency_eV": 3.73, "highest_plasma_frequency_eV": 4.97, "resistivity_times_mean_free_path_along_best_axis_1e-16_ohm_m2": 12.8, "resistivity_times_mean_free_path_along_worst_axis_1e-16_ohm_m2": 30.4}, "ground_state": {"method": "r²SCAN", "program": "dft", "energy_above_hull_meV_per_atom": 28, "magnetic_order": "none"}, "notes_on_the_results": {"notes": ["The plasma frequency is 4.97 eV in the ab plane and 3.73 along c, with a root mean square of 4.59. On their own k-mesh, these sums have 0.52 states per eV and atom at the Fermi level.", "The resistivity times λ is 12.8 × 10⁻¹⁶ Ω m² in the ab plane and 30.4 along c, with a harmonic mean of 15.9."]}, "run_times": {"this_property": ["r²SCAN single point with band energies (10 atoms, 192 k-points, bands at 40 k-points): 37 s on 4 vCPUs (AMD EPYC).", "r²SCAN single point with band energies, 8 runs (10 atoms, 192 k-points): from 16 s (bands at 90 k-points) to 50 s (bands at 320 k-points) on 16 vCPUs (AMD EPYC), summing to 4.5 min.", "BoltzTraP2, band interpolation and Boltzmann transport, 5 runs (10 atoms, 7 bands): from 5 s (40 irreducible k-points) to 16 s (1,260 irreducible k-points) on 4 vCPUs (AMD EPYC), summing to 43 s.", "Together these used 78 vCPU-minutes."]}}